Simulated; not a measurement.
{"formula": "ScPTe", "space_group": "Pnma", "property": "orbital make-up of the electronic states", "method": {"name": "r²SCAN, with Löwdin's projections of the states", "program": "our DFT code", "known_error": "In our tests on 61 crystals, our DFT code and VASP agreed within 0.05 eV on a centre and 1 point on a share nine times in ten, but another choice of orbitals often changes a share by 10 to 60% of itself, and typically moves a centre by 0.1 eV, or by 0.3 for an early metal's d and 0.7 for a metal's p."}, "notes": ["Our DFT code projects the states on free atoms' orbitals, made orthogonal by Löwdin's method, and our own script averages over energy, so counts and shares are approximate.", "A shell's centre is the mean energy of the middle 80% of its filled states, over all its element's atoms, and its marks are the means around their 10% and 90% points. Its count includes its share of the bonds, so a formally empty shell has one too.", "Energies are from the Fermi level, and states are counted down to −17 eV. A shell may have gaps between its marks, so its centre is a mean and needn't be a level. Weight in a distant band can pull a mark far out, and the centre too.", "Densities of states are of both spins, and are converged to about 5%, except beside narrow peaks and in dips. Those at the Fermi level are averaged over about 0.1 eV, so beside a steep edge they take in its tail.", "The rest of the states lies in shells that aren't named, such as most elements' outer s, or in no orbital, as between the atoms. Most metals' empty p shells aren't projected on, so their neighbours' counts and shares take in part of that weight.", "The d shell of Sc is wide enough to take in part of the neighbours' states, so its weight in the filled states and at the Fermi level can be too high.", "These states are calculated without spin–orbit coupling, which would split Te 5p."], "caution": "The crystal's structure or ground state is in some doubt; see the notes after the results.", "values": {"filled_shells": {"Sc 3d": {"electrons_per_atom": 1.9, "centre_eV": -2.75, "lower_mark_eV": -8.3, "upper_mark_eV": -1.1}, "P 3p": {"electrons_per_atom": 3.5, "centre_eV": -3.89, "lower_mark_eV": -8.4, "upper_mark_eV": -1.3}, "Te 5s": {"electrons_per_atom": 1.7, "centre_eV": -11.65, "lower_mark_eV": -12.6, "upper_mark_eV": -9.1}, "Te 5p": {"electrons_per_atom": 4.5, "centre_eV": -3.2, "lower_mark_eV": -5.6, "upper_mark_eV": -1.3}}, "states_at_the_fermi_level_per_eV_per_atom": 0.052, "mean_states_per_eV_per_atom_in_ranges_from_the_fermi_level": {"−1.5 to 0 eV": 0.35, "−0.3 to 0 eV": 0.088, "0 to 0.3 eV": 0.1, "0 to 1.5 eV": 0.38}, "shares_at_the_fermi_level_percent": {"P 3p": 34, "Sc 3d": 28, "Te 5p": 22, "Te 5s": 2, "the rest": 13}, "states_at_the_fermi_level_per_eV_per_atom_of_its_element": {"Sc 3d": 0.044, "P 3p": 0.054, "Te 5s": 0.004, "Te 5p": 0.034}}, "structure": {"cell": {"a": 7.11, "b": 3.803, "c": 9.414}, "sites": [["Sc", "4c", 0.2408, 0.25, 0.1568], ["P", "4c", 0.089, 0.25, 0.4622], ["Te", "4c", 0.0809, 0.25, 0.8522]], "relaxed_in": "r²SCAN", "starting_structure": "a calculated one from the Alexandria database"}, "ground_state": {"method": "r²SCAN", "program": "our DFT code", "energy_above_hull_meV_per_atom": 97, "magnetic_order": "none"}, "notes_on_the_results": {"notes": ["Within 1.5 eV of the Fermi level the density of states, per eV and atom and averaged over about 0.1 eV, is highest (1.03) at the upper end of that range. Within 1.5 eV of the Fermi level it is lowest (0.039) at −0.05 eV.", "The remaining notes are on the crystal's structure and ground state.", "The ground state's bands, in r²SCAN, touch or overlap only slightly, and that functional can close a real gap."]}, "run_times": {"this_property": ["Our DFT code, r²SCAN single point with density of states (12 atoms, 96 k-points, 1,190-point k-mesh for the density of states): 25 s on 16 vCPUs (AMD EPYC)."]}}